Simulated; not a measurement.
{"formula": "U3Ni3Sn4", "space_group": "I-43d", "property": "vacancy", "of": {"defect": "U vacancy", "charge": 0}, "method": {"name": "r²SCAN supercell, relaxed in a fixed cell", "program": "dft", "known_error": "In 25 pure metals the vacancy's energy was 0.3 eV from the measured one on average and up to 1.1 eV off; no alloy or metallic compound was checked, and of magnetic compounds only two oxides, whose O vacancies were 0.3 and 0.9 eV too high."}, "notes": ["It is in an antiferromagnetic supercell of 60 atoms that repeats every 9.4 Å.", "In the compound the chemical potential of U is at most its element's, and wherever it is lower, the vacancy costs less by as much.", "The values leave out spin–orbit coupling.", "The remaining notes are on the crystal's structure and ground state.", "A partly filled 5f shell has several states in r²SCAN, and a calculation can end in one that is up to 0.1 eV per atom above the lowest, with another gap and another ranking of the magnetic orders. In our tests, r²SCAN's volumes for metals with moments on uranium ran from 4% too small to 7% too large.", "DFT can miss strong correlation in the 5f bands of uranium, so the real states at the Fermi level may be quite different.", "r²SCAN can give a metal moments that are too large, or that the real one lacks, and can choose the wrong order."], "caution": "Some of these results are doubtful; see the notes after them.", "structure": {"cell": {"a": 9.439}, "sites": [["U", "12a", 0.375, 0, 0.25], ["Ni", "12b", 0.875, 0, 0.25], ["Sn", "16c", 0.08, 0.08, 0.08]], "relaxed_in": "r²SCAN", "starting_structure": "a measured one from the Crystallography Open Database"}, "values": {"formation_energy_with_its_atom_put_in_its_element_eV": 3.04, "the_same_with_no_atom_moved_eV": 3.44, "element_as": "α-U (space group Cmcm)", "change_of_net_moment_muB": 2.3}, "ground_state": {"method": "r²SCAN", "program": "dft", "energy_above_hull_meV_per_atom": 0, "magnetic_order": "antiferromagnetic"}, "notes_on_the_results": {"notes": ["A magnetic order or a slight distortion makes its U atoms unlike, and this is the cheapest that was calculated.", "Relaxing moves the nearest atoms: 4 Ni by 0.16 Å outwards; 8 Sn by 0.08 to 0.31 Å inwards.", "A learned potential (PET-OMat) gave DFT its first guesses, and found no other low minimum by pushing the atoms around this vacancy. From the undistorted crystal, DFT reached the same energy. Also relaxed: another U, 0.02 eV higher (its largest move is Sn's 0.34 Å).", "The supercell may have ended in another state of the 5f electrons than the perfect crystal, which would shift this energy.", "The remaining notes are on the crystal's structure and ground state.", "The ground state's moments on uranium are the spins alone, without the orbital moments that spin–orbit coupling brings. The real moments on uranium, and their order, may be quite different, and in many such metals they vanish.", "In its magnetic order, a distortion strains the crystal by up to 0.4% and shifts atoms by up to 0.01 Å, which is averaged out in the structure that is given."]}, "run_times": {"this_property": ["The learned potential PET-OMat, relaxations of a supercell with a vacancy (59 atoms, 2 defect positions): 34 s on 16 vCPUs (Intel Xeon).", "r²SCAN relaxation in a fixed cell, 5 runs (12 k-points, spin-polarised): from 4.7 min (59 atoms, 5 steps) to 7.4 min (59 atoms, 6 steps) on 16 vCPUs (AMD EPYC), summing to 29 min.", "r²SCAN single point, 4 runs (spin-polarised): from 48 s (20 atoms, 36 k-points) to 8.5 min (20 atoms, 441 k-points) on 16 vCPUs (AMD EPYC), summing to 15 min.", "r²SCAN single point, 2 runs (59 atoms, 147 k-points, spin-polarised): 10 to 34 min each on 32 vCPUs.", "Together these used 36 vCPU-hours.", "Its runs, timed or not, include those on the perfect crystal, but not any shared ones behind its element's energy."]}}